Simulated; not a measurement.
{"formula": "MgCoF4", "space_group": "I4_1md", "property": "magnetic ordering temperature, exchange couplings and magnons", "method": {"name": "r²SCAN+U (U = 2.3 eV on Co) fit to collinear orders' energies, with a classical Monte Carlo", "program": "The DFT code and UppASD 6.0.2", "known_error": "On oxides and fluorides with a U it was mostly too low, and came within a quarter of the measured ordering temperature for 7 of 9 in our first test but only 1 of 11 in a second, where it gave 0.1 to 2 times the measured one, and it was far too high for a ferromagnetic iodide."}, "notes": ["These values belong to the calculated collinear order, which may well not be the real one, and another order would have others.", "The couplings are from the energies of collinear orders, with the relaxed crystal held. 13 runs were made, in cells of up to 24 atoms. The k-meshes have 32 to 64 points.", "The Curie–Weiss temperature is much rougher than an ordering temperature, and can have the wrong sign where couplings compete.", "A coupling's neighbours are the number of such pairs that an atom of its first site has, on average.", "With the same couplings, quantum spins S would have mean-field and Curie–Weiss temperatures (S + 1)/S times as large as these classical ones.", "With a U the couplings and magnons may still be too strong. Classical spins order too low, which can hide that in the temperature.", "The remaining notes are on the crystal's structure and ground state.", "In our tests on five chlorides and bromides, the gap in r²SCAN with a U was up to 1.5 eV too narrow. We have tested no fluoride, whose gap may be several eV too narrow.", "r²SCAN+U can choose the wrong magnetic order, or give one to a crystal that really has none."], "caution": "Some of these results are doubtful; see the notes after them.", "structure": {"cell": {"a": 6.591, "c": 6.232}, "sites": [["Mg", "4a", 0, 0, 0], ["Co", "4a", 0, 0, 0.4971], ["F", "8b", 0, 0.1953, 0.7554], ["F", "8b", 0, 0.1979, 0.2411]], "relaxed_in": "r²SCAN+U (U = 2.3 eV on Co)", "starting_structure": "a calculated one from the Alexandria database"}, "values": {"neel_temperature_K": 5.3, "mean_field_temperature_K": 12, "curie_weiss_temperature_K": -19, "model_keeps_the_order": true, "magnon_bandwidth_meV": 2.1, "fastest_magnon_speed_km_per_s": 0.63, "mean_spins_with_what_they_induce_μB": {"Co": 3.0}, "chief_couplings": [{"pair": "Co–Co", "distance_Å": 3.65, "neighbours": 4, "spins": "opposed", "J_meV": -1.01}, {"pair": "Co–Co", "distance_Å": 5.61, "neighbours": 8, "spins": "parallel", "J_meV": -0.05}, {"pair": "Co–Co", "distance_Å": 5.72, "neighbours": 4, "spins": "opposed", "J_meV": 0.01}, {"pair": "Co–Co", "distance_Å": 6.23, "neighbours": 2, "spins": "parallel", "J_meV": -0.06}, {"pair": "Co–Co", "distance_Å": 6.59, "neighbours": 2, "spins": "parallel", "J_meV": -0.16}, {"pair": "Co–Co", "distance_Å": 6.59, "neighbours": 2, "spins": "parallel", "J_meV": -0.02}]}, "ground_state": {"method": "r²SCAN+U", "program": "dft", "energy_above_hull_meV_per_atom": 2, "magnetic_order": "antiferromagnetic"}, "notes_on_the_results": {"notes": ["They are fitted to E = −Σ J e·e over pairs of unit vectors, so a positive J favours parallel spins. There are 6 couplings, out to 6.6 Å, which take in those of longer bonds. The fit misses the energies by 0.00 meV per spin, where those energies span 4.0 meV per spin.", "All of one atom's couplings add up to: Co +3.11 meV. In such a sum each counts as positive where it favours this order. In the model, parallel spins lie 4.0 meV per spin above this order, with the structure held.", "In the model this order is stable against every small turn, so no spiral, canting or other order lies lower.", "In one direction its order has next to no stiffness, since its layers or chains are hardly coupled or since couplings cancel, and a lone layer or chain of such spins never quite orders. So the Monte Carlo's figure is only an estimate: the temperature at which the order spreads across the finite sample that was simulated, or across one of its layers. Whether and where the real crystal orders would depend on its anisotropy and on quantum fluctuations, which are left out.", "The magnons are from linear spin-wave theory without anisotropy. The long waves' speed in the slowest direction couldn't be settled."]}, "run_times": {"this_property": ["r²SCAN+U single point, 13 runs (spin-polarised): from 11 s (12 atoms, 4×4×4 k-mesh) to 39 s (24 atoms, 32 k-points) on 4 vCPUs (AMD EPYC), summing to 5.8 min.", "UppASD, classical Heisenberg Monte Carlo temperature scan with the model's ground state and spin waves (2 spins and 22 couplings per cell, supercells of some thousands of spins): 69 s on 16 vCPUs (AMD EPYC).", "Together these used 42 vCPU-minutes."]}}